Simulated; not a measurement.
{"formula": "HfSi", "space_group": "Pnma", "property": "relaxed structure and ground state", "method": {"name": "revPBE", "program": "dft", "in_general": "The crystal is relaxed with density functional theory in a plane-wave PAW code, using revPBE, a GGA functional, with spin. DFT starts from a learned potential's guess (PET-MAD or PET-OMat) where that lies near the starting structure, and from the starting structure too where the guess goes far. A few collinear magnetic orders are tried wherever a moment survives, and the relaxation keeps the starting symmetry unless such an order lowers it. All this is at 0 K, for perfectly ordered crystals, without zero-point energy, spin–orbit coupling, a Hubbard U or long-range dispersion forces."}, "values": {"volume_Å3_per_atom": 17.41, "density_g_per_cm3": 9.85, "formation_energy_eV_per_atom": -0.787, "band_gap_eV": 0.0, "magnetic_order": "none"}, "structure": {"cell": {"a": 6.934, "b": 3.81, "c": 5.271}, "sites": [["Hf", "4c", 0.1757, 0.25, 0.1262], ["Si", "4c", 0.0433, 0.25, 0.6401]], "relaxed_in": "revPBE", "starting_structure": "a measured one from the Crystallography Open Database", "before_relaxation": {"space_group": "Pnma", "cell": {"a": 6.889, "b": 3.772, "c": 5.223}, "sites": [["Hf", "4c", 0.178, 0.25, 0.124], ["Si", "4c", 0.04, 0.25, 0.63]]}}, "measured": ["Measured at an unlisted temperature: a = 6.889 Å, b = 3.772 Å and c = 5.223 Å (Russian Metallurgy, page 128, 1969; COD 1538648). The relaxed volume is 2.6% larger. In the measured cell, the relaxed fractional coordinates put every atom within 0.06 Å of its measured place."], "notes_on_the_results": {"notes": ["Relaxed HfSi: space group Pnma, 8 atoms in the primitive cell, 17.41 Å³ per atom, 9.85 g/cm³", "Neighbours: Hf has 7 Si at 2.72 to 2.91 Å and 10 Hf at 3.37 to 3.81 Å. Si has 2 Si at 2.48 Å and 7 Hf at 2.72 to 2.91 Å.", "Formation energy: −0.787 eV per atom, from hcp Hf (space group P6_3/mmc) and Si (space group Fd-3m).", "Magnetism: no moments. No lower state came from starting with parallel spins.", "Band gap (revPBE): none, as the valence and conduction bands overlap, by at least 0.58 eV. The density of states at the Fermi level, averaged over about 0.1 eV, is 0.21 per eV per atom."]}, "run_times": {"this_calculation": ["revPBE single point, 5 runs (8 atoms): from 12 s (240 k-points, light settings) to 24 s (630 k-points) on 4 vCPUs (Intel Xeon), summing to 83 s.", "revPBE relaxation (8 atoms, 280 k-points, 6 steps): 26 s on 4 vCPUs (Intel Xeon).", "revPBE relaxation (8 atoms, 630 k-points, 3 steps): 12 s on 16 vCPUs (Intel Xeon).", "revPBE single point with band energies, 3 runs (8 atoms, 320 k-points): from 12 s (bands at 35 k-points) to 33 s (bands at 282 k-points) on 4 vCPUs (Intel Xeon), summing to 59 s.", "revPBE single point with band energies (8 atoms, 320 k-points, bands at 853 k-points): 11 s on 16 vCPUs (AMD EPYC).", "Together these used 17 vCPU-minutes."]}}